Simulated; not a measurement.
{"formula": "MgIr2Al", "space_group": "P4/mmm", "property": "plasma frequency and Fermi velocity", "method": {"name": "r²SCAN", "program": "The DFT code and BoltzTraP2 26.3.1", "known_error": "In our tests on 28 metals, its plasma frequencies missed the measured ones by 13% in the median and were mostly too high, most of all in the magnets Fe and FeSn, at 1.7 and 2.6 times the measured."}, "notes": ["BoltzTraP2 interpolated the bands from 336 irreducible k-points. The sums over the Fermi surface are at 300 K, without spin–orbit coupling. The plasma frequency is Drude's, unscreened. All electrons are taken to have one mean free path λ, which isn't calculated. Correlations that make electrons heavier are left out."], "caution": "The crystal's structure or ground state is in some doubt; see the notes after the results.", "values": {"plasma_frequency_eV": 7.19, "rms_fermi_velocity_1e5_m_per_s": 10.5, "resistivity_times_mean_free_path_1e-16_ohm_m2": 10.3, "lowest_plasma_frequency_eV": 7.15, "highest_plasma_frequency_eV": 7.26, "resistivity_times_mean_free_path_along_best_axis_1e-16_ohm_m2": 10.2, "resistivity_times_mean_free_path_along_worst_axis_1e-16_ohm_m2": 10.4}, "structure": {"cell": {"a": 4.286, "c": 3.029}, "sites": [["Mg", "1a", 0, 0, 0], ["Ir", "2e", 0, 0.5, 0.5], ["Al", "1c", 0.5, 0.5, 0]], "relaxed_in": "r²SCAN", "starting_structure": "a calculated one from the Open Quantum Materials Database"}, "ground_state": {"method": "r²SCAN", "program": "dft", "energy_above_hull_meV_per_atom": 20, "magnetic_order": "none"}, "notes_on_the_results": {"notes": ["The plasma frequency is 7.15 eV in the ab plane and 7.26 along c, with a root mean square of 7.19. On their own k-mesh, these sums have 0.25 states per eV and atom at the Fermi level.", "The resistivity times λ is 10.4 × 10⁻¹⁶ Ω m² in the ab plane and 10.2 along c, with a harmonic mean of 10.3.", "The remaining notes are on the crystal's structure and ground state.", "Another structure of this formula, one from OQMD in space group P4/mmm too but with its atoms arranged differently, lies 18 meV per atom below the crystal."]}, "run_times": {"this_property": ["r²SCAN single point with band energies, 3 runs (4 atoms, 784 k-points): from 4 s (bands at 135 k-points) to 14 s (bands at 320 k-points) on 4 vCPUs, summing to 22 s.", "BoltzTraP2, band interpolation and Boltzmann transport, 2 runs (4 atoms, 4 bands): 11 s (135 irreducible k-points) and 11 s (336 irreducible k-points) on 4 vCPUs (AMD EPYC).", "Together these used 2.9 vCPU-minutes."]}}